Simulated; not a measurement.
{"formula": "La3As2Se", "space_group": "P-3m1", "property": "orbital make-up of the electronic states", "method": {"name": "r²SCAN+rVV10, with Löwdin's projections of the states", "program": "our DFT code", "known_error": "In our tests on 61 crystals, our DFT code and VASP agreed within 0.05 eV on a centre and 1 point on a share nine times in ten, but another choice of orbitals often changes a share by 10 to 60% of itself, and typically moves a centre by 0.1 eV, or by 0.3 for an early metal's d and 0.7 for a metal's p."}, "notes": ["Our DFT code projects the states on free atoms' orbitals, made orthogonal by Löwdin's method, and our own script averages over energy, so counts and shares are approximate.", "A shell's centre is the mean energy of the middle 80% of its filled states, over all its element's atoms, and its marks are the means around their 10% and 90% points. Its count includes its share of the bonds, so a formally empty shell has one too.", "Energies are from the Fermi level, and states are counted down to −12 eV, or −17 for La 5d, As 4s, As 4p and Se 4p. A shell may have gaps between its marks, so its centre is a mean and needn't be a level. Weight in a distant band can pull a mark far out, and the centre too.", "Densities of states are of both spins, and are converged to about 5%, except beside narrow peaks and in dips. Those at the Fermi level are averaged over about 0.1 eV, so beside a steep edge they take in its tail.", "The rest of the states lies in shells that aren't named, such as most elements' outer s, or in no orbital, as between the atoms. Most metals' empty p shells aren't projected on, so their neighbours' counts and shares take in part of that weight.", "The d shell of La is wide enough to take in part of the neighbours' states, so its weight in the filled states and at the Fermi level can be too high.", "The f shell of La is empty in the free atom, so its count is mixed in from other states, and its weight in the filled states and at the Fermi level depends much on the projection.", "These states are calculated without spin–orbit coupling, which would split Se 4p."], "caution": "The crystal's structure or ground state is in some doubt; see the notes after the results.", "structure": {"cell": {"a": 4.344, "c": 10.655}, "sites": [["La", "1a", 0, 0, 0], ["La", "2d", "1/3", "2/3", 0.3259], ["As", "2d", "1/3", "2/3", 0.8311], ["Se", "1b", 0, 0, 0.5]], "relaxed_in": "r²SCAN+rVV10", "starting_structure": "a calculated one from the Open Quantum Materials Database"}, "values": {"filled_shells": {"La 5d": {"electrons_per_atom": 2.0, "centre_eV": null, "lower_mark_eV": null, "upper_mark_eV": -0.8}, "La 4f": {"electrons_per_atom": 0.2, "centre_eV": -2.28, "lower_mark_eV": -5.1, "upper_mark_eV": -0.5}, "As 4s": {"electrons_per_atom": 1.5, "centre_eV": -10.42, "lower_mark_eV": -10.6, "upper_mark_eV": -10.2}, "As 4p": {"electrons_per_atom": 3.8, "centre_eV": -2.45, "lower_mark_eV": -3.4, "upper_mark_eV": -1.9}, "Se 4p": {"electrons_per_atom": 4.5, "centre_eV": -4.21, "lower_mark_eV": -4.8, "upper_mark_eV": -3.1}}, "states_at_the_fermi_level_per_eV_per_atom": 0.3, "mean_states_per_eV_per_atom_in_ranges_from_the_fermi_level": {"−1.5 to 0 eV": 0.11, "−0.3 to 0 eV": 0.25, "0 to 0.3 eV": 0.38, "0 to 1.5 eV": 0.73}, "shares_at_the_fermi_level_percent": {"La 5d": 74, "La 4f": 12, "As 4p": 7, "Se 4p": 2, "the rest": 4}, "states_at_the_fermi_level_per_eV_per_atom_of_its_element": {"La 5d": 0.44, "La 4f": 0.072, "As 4s": 0.001, "As 4p": 0.065, "Se 4p": 0.042}}, "ground_state": {"method": "r²SCAN+rVV10", "program": "our DFT code", "energy_above_hull_meV_per_atom": 8, "magnetic_order": "none"}, "notes_on_the_results": {"notes": ["Part of La 5d lies far down, among the s bands, which pull its lower mark down to −8.6 eV, and can pull its centre too, which comes out at −3.07 eV, so neither is given as a value.", "Within 1.5 eV of the Fermi level the density of states, per eV and atom and averaged over about 0.1 eV, is highest (1.53) at the upper end of that range. Unaveraged, it is under 0.002, as in a gap or a very light band, from about −1.44 to −1.09 eV.", "The remaining notes are on the crystal's structure and ground state.", "The crystal lies 8 meV per atom above another structure of this formula, one from Alexandria in space group Immm."]}, "run_times": {"this_property": ["Our DFT code, r²SCAN+rVV10 single point with density of states (6 atoms, 400 k-points, 2,268-point k-mesh for the density of states): 17 s on 16 vCPUs (AMD EPYC)."]}}